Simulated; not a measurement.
{"formula": "CaYGa4", "space_group": "P6/mmm", "property": "optical response and colour of a metal", "method": {"name": "r²SCAN", "program": "dft", "known_error": "In our tests on 21 metals, its reflectance near 633 nm missed the measured one by 4 percentage points in the median, but by 19 to 28 in copper, TiN and AuAl₂, and in an earlier test by 38 in VN."}, "notes": ["The spectrum is that of independent particles, without local fields or spin–orbit coupling. The free electrons' damping isn't calculated, but taken as 0.1 eV. The transitions between bands are smeared by 0.1 eV, and their lifetimes, which would smooth peaks and dips, are left out.", "A reflectance is a flat surface's at normal incidence, and the colour is that of its mirror reflection in daylight. They and ε are means over polarisations. The film is free-standing and has that mean ε, and the sunlight is AM1.5G. The sphere is far smaller than the wavelength, and a value for a range is a mean over photon energy. The dip is the lowest clear local minimum from 390 to 750 nm, and its place is only rough.", "The lowest plasmon is taken as the first energy at which ε₁ rises through zero with an ε₂ under 2, or under 5 if that zero is sharp. The strongest peak of energy loss can lie far higher. Over 8 eV ε₁ often grazes zero, so the plasmon can be many eV wide, and another zero could have counted. Its energy hasn't been tested against measurement."], "values": {"unscreened_plasma_energy_of_free_electrons_eV": 3.56, "least_unscreened_plasma_energy_over_polarisations_eV": 2.24, "polarisation_of_plasmon_and_onset": "across c", "lowest_plasmon_eV": 13.56, "interband_onset_eV": null, "reflectance_percent": {"450 nm": 40, "550 nm": 47, "633 nm": 47, "650 nm": 47}, "permittivity_at_633_nm": {"ε1": 1.2, "ε2": 18}, "dip_in_reflectance": {"wavelength_nm": 430, "reflectance_percent": 39}, "interband_ε2": {"0.5 eV": 26, "0.75 eV": 18, "1 eV": 16, "1.25 eV": 19, "1.5 eV": 21, "2 eV": 17, "3 eV": 11, "5 eV": 8.3}, "colour_CIELAB": {"L*": 73, "a*": -3, "b*": 7, "C*": 7}, "sunlight_absorbed_by_an_opaque_piece_percent": 51, "daylight_through_a_10_nm_film_percent": 29, "width_of_hyperbolic_range_eV": 0.0, "absorption_of_a_small_sphere_in_water_um2_per_um3": {"400 to 700 nm": 15, "700 to 1350 nm": 6.1}, "mean_interband_ε2_from_800_to_2500_nm": 19}, "structure": {"cell": {"a": 4.198, "c": 8.594}, "sites": [["Ca", "1a", 0, 0, 0], ["Y", "1b", 0, 0, 0.5], ["Ga", "4h", "1/3", "2/3", 0.2632]], "relaxed_in": "r²SCAN", "starting_structure": "a calculated one from the Open Quantum Materials Database"}, "ground_state": {"method": "r²SCAN", "program": "dft", "energy_above_hull_meV_per_atom": 8, "magnetic_order": "none"}, "notes_on_the_results": {"notes": ["The free electrons' plasma energy is 3.56 eV (4.1 across c and 2.2 along c). The plasmon is given for light polarised across c, where the crystal conducts best. That polarisation's ε₁ first rises through zero at 0.86 eV, but with an ε₂ of 16 that is too damped to count as a plasmon. The lowest zero that is sharp, or has little loss, is the plasmon at 13.56 eV.", "Up to 8 eV, the mean ε₂ of the transitions between bands has local peaks of 27 at 0.5 eV, 22 at 1.6 eV and 16 at 3.5 eV. For light polarised across c, the ε₂ of the transitions between bands is already over 1 at 0.3 eV, the lowest energy that is looked at, so no onset is given. A clear window, in which it stays under 1 just above the plasmon, is looked for only where the plasmon lies under 5 eV.", "At 633 nm, by axis, ε is 0.33 + 24i across c and 2.9 + 5.8i along c. Depending on the polarisation, it reflects 56% across c and 27% along c, a contrast of 30 points by the unrounded values.", "The absorption of a small sphere of it in water has no strong, clear peak between 0.5 and 5 eV, but rises to 59 μm² per μm³ by 5 eV. The sphere's plasmon needs ε₁ near −3.5 and a small ε₂.", "From 3.59 eV to 4.65 eV, ε₁ is negative for one polarisation and positive for another, and that is the widest of several such stretches. But to count as hyperbolic it has to be larger in size than ε₂ in both, and no such range is 0.05 eV wide. Within that stretch it comes nearest at 3.86 eV, where ε is −3.1 + 16i across c and 2.2 + 12i along c.", "The remaining notes are on the crystal's structure and ground state.", "The crystal's relaxation began in space group P-6m2 with 6 atoms in the primitive cell, and ended within 0.03 Å of the higher symmetry of space group P6/mmm."]}, "run_times": {"this_property": ["r²SCAN single point with independent-particle optics (6 atoms, 605 k-points, 86 bands, k·p interpolation between the k-points): 53 s on 4 vCPUs (Intel Xeon)."]}}